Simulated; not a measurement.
{"what": "the Hf 4f XPS line, atom by atom", "series": ["the Hf 4f line in this stack, by the atom's bonds and depth, with typical atoms of the commonest and the most unlike bondings", "the core lines of HfO₂/SiO₂ on Si(001) and of stacks of the same bonding, by the high-κ layer's share of Zr"], "stack": "Hf₀.₅Zr₀.₅O₂/SiO₂ on Si(001)", "model": "The clean cell has 289 atoms and is 10.9 × 10.9 Å in the plane. It repeats 16 Å of Si, 6 Å of amorphous SiO₂, 10 Å of amorphous Hf₀.₅Zr₀.₅O₂ and 6 Å of amorphous SiO₂, with no vacuum. The cell is a periodic stack of 16 Å of Si(001), at its own r²SCAN lattice in the plane, and 10 Å of amorphous Hf₀.₅Zr₀.₅O₂, of about 7.5 g/cm³, with 6 Å of amorphous SiO₂ between them on each side. The channel's two faces have 24 Si–O and 4 Si–H bonds, and 2 Si–Si between their own atoms. The film has just enough oxygen to close every shell. The learned potentials NEP89 and PET-MAD melted the film and cooled it over about 160 ps, with restraints that kept the faces' chosen bonds, the layers and a small dipole, and kept it from crystallising. It was chosen from several such quenches for a clean gap and a weak field in the channel, in r²SCAN, as HfO₂/SiO₂ on Si(001), whose elements were then changed. r²SCAN made and undid 12 defects in it, to let it settle, and relaxed its atoms and its period. A real interface has many local structures, and this is only one model.", "method": "XPS binding energies by ΔSCF in VASP 6.6.1, with plane waves to 420 eV and PAW potentials, in the screened hybrid HSE06, the meta-GGA r²SCAN and the GGA PBEsol, each self-consistent. A binding energy is the total energy with one core electron taken from one atom, less the ground state's, with the atoms held. The valence electrons relax about the hole. The hole is spherical and has no spin, and the other core electrons are frozen, so there are no multiplets, spin–orbit splittings, satellites or widths. The structures were relaxed beforehand in our DFT code's HSE06. The runs have the one k-point (¼, ¼, ¼). The electron leaves the cell, and the hole's periodic images are removed by this study's own solution of Komsa and Pasquarello's model, with the layers' calculated optical permittivities. That leaves a lone hole at its nearest interface, with the thick layer on each side going on for ever, and with any layer of under 8.5 Å between them as it is. No layer has free carriers. The PAW files are H, Hf_sv_GW, O, Si_GW and Zr_sv. VASP's warning from BRMIX comes once, as a charged cell's run starts from neutral atoms' densities, and is harmless there. Where mixing didn't settle, a run went on by direct minimisation, and any error from FEXCP is that first try's.", "known_errors": "Against measurements, this study's HSE06 values (r²SCAN's at metals) were off on average by 0.32 eV (28.4%) in 55 shifts of atoms at interfaces or defects (with the right sign in 50 of the 51 of 0.3 eV or more), 0.33 eV (12.1%) in 16 shifts between layers (with the right sign in 16 of the 16 of 0.3 eV or more) and 0.42 eV (42% of a typical shift of 1 eV) in 38 lines counted from another element's or from a metal's Fermi level. Our marks are 25% with nine right signs in ten for each of the first two groups, and 0.5 eV for the third. By those, the first misses. Without GeO₂'s values, whose miss led us to change Ge's PAW file, the first group was 0.29 eV (26.6%) off, and the first misses. 49 more measured values have no calculated one. A measured peak's assignment to a bonding is itself often inferred, and some were measured on another shell, as Ga's and Ge's 3d. As a test of the frozen core, HSE06's shifts between gas molecules were set against all-electron ΔSCF in PySCF: Hf 4f was, on average over 3 shifts, 0.29 eV (21%) too large. In r²SCAN, a cell of twice the area moved six shifts in three clean stacks by up to 0.04 eV (4% of a shift of 1 eV), and a 4 × 4 mesh of k-points by up to 0.01. A shift between two layers includes this model's interface dipole. Its error can only be judged from the band offsets, which have the functional's own error too. In our DFT code's HSE06 its barrier for holes from Si into amorphous SiO₂, as a mean over its interfaces, is 0.60 eV (13%) under the median of 4 laboratories' measurements.", "notes": ["A hole and its periodic images can pull an empty level under the filled ones, and the lowest state then has electrons in that level, which sudden photoemission need not put there. Where that happened or was likely, or the run didn't settle, the value is instead that of the state which direct minimisation reaches from the ground state's orbitals, with no empty bands, of which VASP warns. That is so in HSE06, r²SCAN and PBEsol for Hf150, Hf141, Hf122, Hf140, Hf204, Hf202, Hf170 and Hf266."], "conventions": "A shift is positive where the binding energy is higher, and counts from a layer's mean line in the clean stack: Hf 4f from that of the amorphous Hf₀.₅Zr₀.₅O₂. A mean line is that of the layer's regular inner atoms, with their mean initial state and the mean screening of up to three of them. A shift's initial-state part is that of the core's Kohn–Sham level in the ground state, and its final-state part is the rest, which comes from how the hole is screened. Each binding energy is calculated as a difference from the same line in a gas. A shift uses no measured value. The valence edge of Si is its bulk's, at the layer's middle in the clean stack, in each functional's own bands, and a crystal's includes spin–orbit coupling. Its distance from this cell's last filled level is our DFT code's, with r²SCAN's for PBEsol. A measurement from the Fermi level is higher by that level's height over the edge. An IAO charge is an atom's charge in our DFT code's intrinsic atomic orbitals, in HSE06, without the hole. Atoms keep their numbers in the clean stack. A depth counts from the plane that divides two layers, which an interface's own atoms can lie on either side of. Interface 1 is the upper (001) face of Si under SiO₂. Interface 2 is the first interface of SiO₂ with Hf₀.₅Zr₀.₅O₂. Interface 3 is the second interface of SiO₂ with Hf₀.₅Zr₀.₅O₂. Interface 4 is the lower (001) face of Si under SiO₂.", "mean_lines": [{"line": "Hf 4f", "layer": "amorphous Hf₀.₅Zr₀.₅O₂", "inner_atoms": 7, "of_which_a_hole_counts_in_the_mean": 3, "shift_eV": "the zero", "Hf 4f binding energy from the valence edge of Si, less that of gaseous HfF₄ from the vacuum, eV": {"HSE06": -8.46, "r²SCAN": -8.16, "PBEsol": -8.05}, "standard_deviation_of_their_initial_state_shifts_in_PBEsol_eV": 0.22, "slope_of_the_layer's_initial_state_shifts_along_z_in_PBEsol_eV_per_nm": 0.14, "part of the line that is screening by the other layers, in the continuum model, eV": 0.01}], "atoms_with_a_hole": [{"atom": "Hf140", "place": "0.7 Å into the amorphous SiO₂ from interface 2", "bonds_angstrom": {"O201": 1.958, "O252": 2.011, "O173": 2.023, "O286": 2.025, "O139": 2.17}, "iao_charge": 1.69, "Hf 4f shift, eV": {"HSE06": 0.76, "r²SCAN": 0.72, "PBEsol": 0.72}, "parts_of_PBEsol's_shift_eV": {"initial_state": 0.42, "final_state": 0.3}}, {"atom": "Hf141", "place": "5.1 Å into the amorphous Hf₀.₅Zr₀.₅O₂ from interface 3", "bonds_angstrom": {"O149": 2.031, "O167": 2.053, "O179": 2.102, "O246": 2.143, "O151": 2.2, "O244": 2.255, "O233": 2.386}, "iao_charge": 1.58, "Hf 4f shift, eV": {"HSE06": 0.09, "r²SCAN": 0.09, "PBEsol": 0.09}, "parts_of_PBEsol's_shift_eV": {"initial_state": 0.13, "final_state": -0.04}}, {"atom": "Hf122", "place": "3.8 Å into the amorphous Hf₀.₅Zr₀.₅O₂ from interface 3", "bonds_angstrom": {"O244": 1.999, "O153": 2.025, "O246": 2.081, "O146": 2.109, "O172": 2.116, "O229": 2.132}, "iao_charge": 1.5, "Hf 4f shift, eV": {"HSE06": -0.33, "r²SCAN": -0.32, "PBEsol": -0.31}, "parts_of_PBEsol's_shift_eV": {"initial_state": -0.36, "final_state": 0.05}}, {"atom": "Hf150", "place": "3.5 Å into the amorphous Hf₀.₅Zr₀.₅O₂ from interface 3", "bonds_angstrom": {"O247": 1.969, "O248": 2.064, "O246": 2.065, "O218": 2.172, "O261": 2.174, "O178": 2.38}, "iao_charge": 1.61, "Hf 4f shift, eV": {"HSE06": 0.15, "r²SCAN": 0.14, "PBEsol": 0.16}, "parts_of_PBEsol's_shift_eV": {"initial_state": 0.16, "final_state": 0.0}}, {"atom": "Hf204", "place": "2.8 Å into the amorphous Hf₀.₅Zr₀.₅O₂ from interface 3", "bonds_angstrom": {"O240": 1.893, "O219": 2.035, "O193": 2.038, "O288": 2.085, "O137": 2.175}, "iao_charge": 1.59, "Hf 4f shift, eV": {"HSE06": 0.03, "r²SCAN": 0.01, "PBEsol": 0.02}, "parts_of_PBEsol's_shift_eV": {"initial_state": -0.12, "final_state": 0.14}}, {"atom": "Hf202", "place": "2.0 Å into the amorphous Hf₀.₅Zr₀.₅O₂ from interface 3", "bonds_angstrom": {"O233": 1.996, "O188": 2.034, "O167": 2.057, "O191": 2.077, "O226": 2.206, "O235": 2.23, "O133": 2.562}, "iao_charge": 1.54, "Hf 4f shift, eV": {"HSE06": -0.09, "r²SCAN": -0.07, "PBEsol": -0.07}, "parts_of_PBEsol's_shift_eV": {"initial_state": -0.14, "final_state": 0.07}}, {"atom": "Hf170", "place": "at interface 3", "bonds_angstrom": {"O171": 1.985, "O162": 1.987, "O207": 2.049, "O186": 2.104, "O184": 2.229, "O248": 2.235}, "iao_charge": 1.63, "Hf 4f shift, eV": {"HSE06": 0.01, "r²SCAN": 0.03, "PBEsol": 0.04}, "parts_of_PBEsol's_shift_eV": {"initial_state": -0.21, "final_state": 0.25}}, {"atom": "Hf266", "place": "0.8 Å into the amorphous SiO₂ from interface 3", "bonds_angstrom": {"O184": 1.951, "O155": 1.995, "O187": 2.083, "O145": 2.106, "O219": 2.155, "O192": 2.485}, "iao_charge": 1.65, "Hf 4f shift, eV": {"HSE06": 0.59, "r²SCAN": 0.57, "PBEsol": 0.56}, "parts_of_PBEsol's_shift_eV": {"initial_state": 0.3, "final_state": 0.26}}], "agreement_of_the_functionals_on_those_shifts": {"margin": 0.1, "all methods": {"on_each_atom's_sign": {"agree": 4, "disagree": 0, "too_close_to_tell": 4}, "on_each_pair's_order": {"agree": 22, "disagree": 0, "too_close_to_tell": 6}}, "r²SCAN against HSE06": {"on_each_atom's_sign": {"agree": 4, "disagree": 0, "too_close_to_tell": 4}, "on_each_pair's_order": {"agree": 22, "disagree": 0, "too_close_to_tell": 6}, "mean_difference": -0.005, "mean_absolute_difference_as_percent_of_the_mean_size": 6.8, "mean_absolute_difference_in_changes_between_atoms_as_percent_of_their_mean_size": 6.3}, "PBEsol against HSE06": {"on_each_atom's_sign": {"agree": 4, "disagree": 0, "too_close_to_tell": 4}, "on_each_pair's_order": {"agree": 22, "disagree": 0, "too_close_to_tell": 6}, "mean_difference": 0.0, "mean_absolute_difference_as_percent_of_the_mean_size": 7.8, "mean_absolute_difference_in_changes_between_atoms_as_percent_of_their_mean_size": 7.3}}, "PBEsol's initial-state shifts of all the Hf atoms, with no hole": [{"layer": "amorphous Hf₀.₅Zr₀.₅O₂", "bonded_to": "five O", "atoms": 2, "mean_eV": 0.15, "range_eV": [-0.12, 0.42]}, {"layer": "amorphous Hf₀.₅Zr₀.₅O₂", "bonded_to": "six O", "atoms": 9, "mean_eV": 0.04, "range_eV": [-0.36, 0.3]}, {"layer": "amorphous Hf₀.₅Zr₀.₅O₂", "bonded_to": "seven O", "atoms": 6, "mean_eV": -0.01, "range_eV": [-0.26, 0.3]}], "median minutes for one hole on 32 CPUs, with each functional starting from the last one's orbitals": {"PBEsol": 3.9, "r²SCAN": 8.1, "HSE06": 305.3}, "run_times": ["single points of the ground state in VASP, in PBEsol, then r²SCAN, then HSE06 (289 atoms): 6,890 s on 32 vCPUs (AMD EPYC).", "single points with a core hole and no empty bands in VASP, from PBEsol's ground state, in PBEsol, then r²SCAN, then HSE06, 8 runs (289 atoms): 15,100 to 21,647 s each on 32 vCPUs (AMD EPYC, Intel Xeon).", "single points with a core hole and no empty bands in VASP, from PBEsol's ground state, in PBEsol, then r²SCAN, 2 runs (289 atoms): 2,139 to 2,306 s each on 32 vCPUs (AMD EPYC)."]}